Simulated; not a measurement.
{"formula": "Nb4Ni2In5", "space_group": "P2/m", "property": "relaxed structure and formation energy", "method": {"name": "r²SCAN", "program": "dft", "known_error": "On alloys and other crystals with few anions or none in our tests, it missed measured formation enthalpies by 0.05 eV per atom and volumes by 1.5% on average. Its competing phases and elements may have used any of our builds. Put on one zero, their energies agreed within 0.13 meV per atom in nine of ten, but about one magnetic run in fifty ended in another state."}, "notes": ["A learned potential took the relaxation's first steps, and DFT finished it. No distortion of lower symmetry was looked for, except any that an order of spins or orbitals brings, so the crystal may be unstable against one.", "The hull is built from a list of measured and predicted phases of these elements, in the same method. Most of those were relaxed by a learned potential and then loosely by DFT, which in a few left the potential's cell as it was.", "In our tests the cohesive energies of 22 transition metals missed by 0.4 eV per atom on average, and a compound carries its elements' errors in proportion.", "The states at the Fermi level are averaged over about 0.1 eV.", "A label such as Nb1 counts that element's sites, in the structure's order.", "The formation energy is relative to bcc Nb, ferromagnetic fcc Ni and tetragonal In.", "Our list of phases has no other structure of this formula, so none was compared."], "structure": {"cell": {"a": 7.322, "b": 3.032, "c": 9.078, "beta": 94.34}, "sites": [["Nb", "2m", 0.2806, 0, 0.5588], ["Nb", "2m", 0.3166, 0, 0.1439], ["Ni", "2n", 0.436, 0.5, 0.3697], ["In", "1b", 0, 0.5, 0], ["In", "2n", 0.047, 0.5, 0.3288], ["In", "2n", 0.3376, 0.5, 0.8521]], "relaxed_in": "r²SCAN", "before_relaxation": {"source": "a calculated one from the Alexandria database", "space_group": "P2/m", "cell": {"a": 7.39, "b": 3.041, "c": 9.179, "beta": 94.1}, "sites": [["Nb", "2m", 0.2775, 0, 0.5597], ["Nb", "2m", 0.3156, 0, 0.1412], ["Ni", "2n", 0.4354, 0.5, 0.3697], ["In", "1b", 0, 0.5, 0], ["In", "2n", 0.0487, 0.5, 0.3283], ["In", "2n", 0.3381, 0.5, 0.8513]]}}, "values": {"formation_energy_eV_per_atom": -0.087, "energy_above_hull_meV_per_atom": 101, "cohesive_energy_eV_per_atom": 4.36, "band_gap_eV": 0.0, "states_at_fermi_level_per_eV_per_atom": 0.47, "unenhanced_sommerfeld_coefficient_mJ_per_K2_per_mol_of_atoms": 1.11, "density_g_per_cm3": 8.78, "volume_Å3_per_atom": 18.27, "magnetic_order": "none", "dimensions_of_bonding": 3, "is_polar": false, "nearest_neighbours_Å": {"Ni–Ni": 2.48, "Nb–Ni": 2.61, "Ni–In": 2.7, "In–In": 2.9}, "neighbours": {"Nb1": "4 Ni at 2.61 Å, 6 In (2 at 3.01, 2 at 3.06 and 2 at 3.08 Å) and 2 Nb at 3.03 Å", "Nb2": "2 Ni at 2.64 Å (70° apart), 8 In at 2.95 to 3.08 Å and 2 Nb at 3.03 Å", "Ni": "3 Ni (1 at 2.48 and 2 at 3.03 Å), 6 Nb (4 at 2.61 and 2 at 2.64 Å) and 2 In at 2.70 and 2.84 Å", "In1": "6 In (2 at 2.90, 2 at 2.98 and 2 at 3.03 Å) and 4 Nb at 2.99 Å", "In2": "1 Ni at 2.84 Å, 5 In at 2.98 to 3.23 Å and 6 Nb (2 at 3.01 and 4 at 3.08 Å)", "In3": "1 Ni at 2.70 Å, 5 In at 2.90 to 3.45 Å and 6 Nb (2 at 2.95, 2 at 3.06 and 2 at 3.07 Å)"}, "lowest_mixture_of_other_formulas": [{"formula": "Nb2In5", "space_group": "P4/mbm", "share_of_atoms": 0.489, "formation_energy_eV_per_atom": -0.135, "structure_is_by_analogy": true}, {"formula": "Nb2Ni2In", "space_group": "P4_2/mnm", "share_of_atoms": 0.455, "formation_energy_eV_per_atom": -0.256, "structure_is_by_analogy": true}, {"formula": "Nb3In", "space_group": "P4/mmm", "share_of_atoms": 0.056, "formation_energy_eV_per_atom": -0.085, "structure_is_from": "Alexandria"}], "energy_above_that_mixture_meV_per_atom": 101}, "notes_on_the_results": {"notes": ["No lower state came from starting with parallel or opposed spins."]}, "run_times": {"relaxation_and_ground_state": ["The learned potential PET-OMat, first guess at the structure, which DFT may not use (11 atoms): 11 s on 4 vCPUs (AMD EPYC).", "r²SCAN single point, 4 runs (11 atoms): from 22 s (192 k-points, light settings) to 27 s (160 k-points, light settings) on 4 vCPUs (Intel Xeon), summing to 99 s.", "r²SCAN single point, 9 runs: from 10 s (11 atoms, 160 k-points, spin-polarised, light settings) to 41 s (22 atoms, 100 k-points, spin-polarised, light settings) on 16 vCPUs (Intel Xeon), summing to 3.3 min.", "r²SCAN relaxation (11 atoms, 180 k-points, 7 steps): 25 s on 16 vCPUs (Intel Xeon).", "r²SCAN single point with band energies (11 atoms, 216 k-points, bands at 312 k-points): 22 s on 16 vCPUs (Intel Xeon).", "Together these used 73 vCPU-minutes."]}}